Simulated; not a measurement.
{"formula": "BiMgF5", "space_group": "P2_1/c", "property": "relaxed structure and formation energy", "method": {"name": "r²SCAN", "program": "dft", "known_error": "On oxides and halides in our tests, it missed measured formation enthalpies by 0.07 eV per atom and volumes by 1% on average. Its competing phases and elements may have used any of our builds. Put on one zero, their energies agreed within 0.13 meV per atom in nine of ten, but about one magnetic run in fifty ended in another state."}, "notes": ["The values with spin–orbit coupling rest on a further run, with no atom moved. All the others leave it out. In our tests on four compounds of Pb, formation energies lay 0.12 eV per atom below measured enthalpies on average without the coupling, and 0.03 below with it.", "The hull is built from a list of measured and predicted phases of these elements, in the same method. Most of those were relaxed by a learned potential and then loosely by DFT, which in a few left the potential's cell as it was.", "Without spin–orbit coupling, which lowers free atoms of Tl, Pb, Bi and Po, the cohesive energy is too high.", "A label such as F1 counts that element's sites, in the structure's order.", "The formation energy is relative to rhombohedral Bi, hcp Mg and F₂ molecules.", "Without spin–orbit coupling, the gap in r²SCAN of a compound of Pb, Bi or Po can be far wider than the real one, as it is in PbTe and Bi₂Te₃.", "With spin–orbit coupling a gap in r²SCAN is usually too narrow, so it needn't be nearer the real one than the gap without."], "caution": "Some of these results are doubtful; see the notes after them.", "values": {"formation_energy_eV_per_atom": -3.067, "energy_above_hull_meV_per_atom": 69, "cohesive_energy_eV_per_atom": 4.27, "band_gap_eV": 5.49, "gap_is_direct": false, "least_direct_gap_eV": 5.55, "density_g_per_cm3": 5.56, "volume_Å3_per_atom": 14.01, "magnetic_order": "none", "formation_energy_with_spin_orbit_eV_per_atom": -2.984, "band_gap_with_spin_orbit_eV": 4.95, "least_direct_gap_with_spin_orbit_eV": 5.01, "dimensions_of_bonding": 3, "is_polar": false, "nearest_neighbours_Å": {"Mg–F": 1.92, "Bi–F": 2.16}, "neighbours": {"Bi": "7 F (5 at 2.16 to 2.28 and 2 at 2.68 to 2.77 Å) [1 more F at 3.18 Å]", "Mg": "6 F at 1.92 to 2.04 Å [MgF₆ octahedron, angles 77 to 108°]", "F1 and F2": "1 Mg at 2.00 to 2.03 Å and 2 Bi (1 at 2.21 to 2.26 and 1 at 2.68 to 2.77 Å)", "F3 and F5": "1 Mg at 1.92 to 1.94 Å and 1 Bi at 2.16 to 2.28 Å", "F4": "2 Mg at 2.00 and 2.04 Å and 1 Bi at 2.23 Å"}, "shortest_distances_of_other_pairs_Å": {"Mg–Mg": 3.15, "Bi–Mg": 3.41}, "lowest_mixture_of_other_formulas": [{"formula": "BiF3", "space_group": "Pnma", "share_of_atoms": 0.571, "formation_energy_eV_per_atom": -2.612, "structure_is_from": "the Materials Project"}, {"formula": "MgF2", "space_group": "P4_2/mnm", "share_of_atoms": 0.429, "formation_energy_eV_per_atom": -3.835, "structure_is_from": "the Materials Project"}], "energy_above_that_mixture_meV_per_atom": 69}, "structure": {"cell": {"a": 4.926, "b": 9.807, "c": 8.153, "beta": 95.1}, "sites": [["Bi", "4e", 0.0495, 0.2406, 0.3998], ["Mg", "4e", 0.4518, -0.0079, 0.8064], ["F", "4e", 0.1298, 0.6292, 0.3276], ["F", "4e", 0.23, 0.1484, 0.6999], ["F", "4e", 0.234, 0.6071, 0.7003], ["F", "4e", 0.3455, 0.1028, 1.0028], ["F", "4e", 0.4428, 0.1256, 0.368]], "relaxed_in": "r²SCAN", "before_relaxation": {"source": "a calculated one from the Materials Project", "space_group": "P2_1/c", "cell": {"a": 5.39, "b": 10.462, "c": 8.424, "beta": 103.51}, "sites": [["Bi", "4e", 0.0958, 0.2332, 0.3937], ["Mg", "4e", 0.4817, 0.0108, 0.8024], ["F", "4e", 0.1601, 0.587, 0.2478], ["F", "4e", 0.2177, 0.1689, 0.6823], ["F", "4e", 0.2424, 0.6349, 0.677], ["F", "4e", 0.3647, 0.0974, 0.9973], ["F", "4e", 0.3936, 0.0958, 0.3568]]}}, "notes_on_the_results": {"notes": ["DFT reaches this structure both by itself and after a learned potential has taken the relaxation's first steps. No distortion of lower symmetry was looked for, except any that an order of spins or orbitals brings, so the crystal may be unstable against one.", "The crystal's relaxation moved far from the starting structure.", "Through its 7 F, Bi shares edges with 2 Bi and 1 Mg, and corners with 6 Mg. Through its 6 F, Mg shares edges with 1 Bi and 1 Mg, and corners with 6 Bi.", "Another structure of this formula, one from the Materials Project in space group C2/c, lies 8 meV per atom below the crystal. That structure has a formation energy of −3.075 eV per atom and 15.0 Å³ per atom, and is listed with 14 atoms in its primitive cell. On its own mesh of k-points, that structure's gap is 5.6 eV in r²SCAN.", "No moments survive from a start with parallel spins.", "The band gap is indirect, from a point near k = (0.34, 0, −0.03) to Γ. The least direct gap lies at Γ. Here k is in the reciprocal axes of the conventional cell."]}, "run_times": {"relaxation_and_ground_state": ["The learned potential PET-MAD, first guess at the structure, which DFT may not use (28 atoms): 11 s on 4 vCPUs (AMD EPYC).", "r²SCAN single point, 3 runs (28 atoms): from 9 s (36 k-points, spin-polarised) to 39 s (24 k-points, spin-polarised) on 16 vCPUs, summing to 74 s.", "r²SCAN single point (28 atoms, 20 k-points): 23 s on 4 vCPUs (Intel Xeon).", "r²SCAN relaxation, 3 runs (28 atoms): from 9 s (20 k-points, 2 steps) to 31 s (36 k-points, 7 steps) on 16 vCPUs (Intel Xeon), summing to 54 s.", "r²SCAN single point with band energies, 2 runs (28 atoms, 36 k-points): 9 s (bands at 15 k-points) and 25 s (bands at 75 k-points) on 16 vCPUs (Intel Xeon).", "r²SCAN+SOC single point with band energies, 2 runs (28 atoms, 20 k-points): 30 s (with a search for the band edges over many further k-points) and 36 s (bands at 14 k-points) on 16 vCPUs (Intel Xeon).", "Together these used 63 vCPU-minutes."]}}